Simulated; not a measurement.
{"formula": "Li4ZrS4", "space_group": "C2/m", "property": "band gap", "method": {"name": "HSE06, without phonons or spin–orbit coupling, but for the values that name the coupling", "program": "dft", "known_error": "In our tests on 150 semiconductors to which it gave 1 to 4 eV, HSE06 missed the measured gap by 0.3 eV on average, and was up to about 1 eV too narrow in ionic ones."}, "notes": ["Coordinates of k are in the reciprocal axes of the conventional cell."], "values": {"band_gap_eV": 2.1, "gap_type": "direct", "valence_top_at": "zone-boundary point k = (1, 0, −0.5)", "conduction_bottom_at": "zone-boundary point k = (1, 0, −0.5)", "least_direct_gap_eV": 2.1, "band_gap_with_spin_orbit_eV": 2.1}, "structure": {"cell": {"a": 12.435, "b": 3.734, "c": 9.197, "beta": 125.78}, "sites": [["Li", "4i", 0.2074, 0, 0.8168], ["Li", "4i", 0.35, 0, 0.6231], ["Zr", "2a", 0, 0, 0], ["S", "4i", 0.2299, 0, 0.2991], ["S", "4i", 0.4231, 0, 0.1169]], "relaxed_in": "r²SCAN", "starting_structure": "a calculated one from the Alexandria database"}, "ground_state": {"method": "r²SCAN", "program": "dft", "energy_above_hull_meV_per_atom": 39, "band_gap_eV": 1.57, "magnetic_order": "none"}, "notes_on_the_results": {"notes": ["Spin–orbit coupling doesn't change the gap in r²SCAN on this structure, and so is taken not to change HSE06's."]}, "run_times": {"this_property": ["HSE06 single point with band energies (9 atoms, 60 k-points, bands at 2 k-points): 8 s on 16 vCPUs (AMD EPYC).", "r²SCAN+SOC single point with band energies (9 atoms, 60 k-points, with a search for the band edges over many further k-points): 9 s on 16 vCPUs (Intel Xeon).", "Together these used 4.5 vCPU-minutes.", "Of these, the runs added for a study of the band edges with spin–orbit coupling (methods run: r²SCAN+SOC) used 2.4 vCPU-minutes.", "A calculation may also rest on runs that weren't added for it."]}}